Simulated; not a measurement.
{"formula": "CsLa(SO4)2", "space_group": "P2_1/c", "property": "effective masses", "method": {"name": "r²SCAN without spin–orbit coupling or phonons, as the bare bands' conductivity masses, averaged over each edge's carriers at 300 K", "program": "The DFT code and BoltzTraP2 26.3.1"}, "notes": ["A carrier's mass is the harmonic mean over directions.", "The distance to the next band is the least at one k-point, among the states within 0.1 eV of the edge.", "Values are capped at 50 mₑ. A heavier mass is only rough, and the interpolation's noise can make it far too light.", "Coordinates of k are in the reciprocal axes of the conventional cell.", "The remaining notes are on the crystal's structure and ground state.", "The gap in r²SCAN is typically 20 to 30% too narrow, by our tests."], "caution": "Some of these results are doubtful; see the notes after them.", "values": {"electron_mass_mₑ": "over 50", "electron_masses_by_direction_mₑ": {"along c": "over 50", "along b": "over 50", "normal to the bc plane": "over 50"}, "electron_density_of_states_mass_mₑ": "over 50", "conduction_bottom_at": "zone-boundary point k = (0, 0, 0.5)", "distance_to_the_next_conduction_band_eV": 0.0, "hole_mass_mₑ": 5.7, "hole_masses_by_direction_mₑ": {"along b": 3.0, "along c": 5.2, "normal to the bc plane": "over 50"}, "hole_density_of_states_mass_mₑ": 6.4, "effective_density_of_valence_states_at_300_K_per_cm3": 4e+20, "valence_top_at": "Γ", "distance_to_the_next_valence_band_eV": 0.0}, "structure": {"cell": {"a": 7.975, "b": 5.522, "c": 18.755, "beta": 113.56}, "sites": [["Cs", "4e", 0.0221, 0.2309, 0.3849], ["La", "4e", 0.4944, 0.687, 0.3632], ["S", "4e", 0.2965, 0.2336, 0.2535], ["S", "4e", 0.3483, 0.7566, 0.5213], ["O", "4e", 0.215, 0.0552, 0.7766], ["O", "4e", 0.2222, 0.2113, 0.1679], ["O", "4e", 0.2394, 0.5625, 0.5374], ["O", "4e", 0.264, 0.0095, 0.2886], ["O", "4e", 0.3, 0.7208, 0.9369], ["O", "4e", 0.3112, 0.5083, 0.0506], ["O", "4e", 0.457, 0.1882, 0.9369], ["O", "4e", 0.4981, 0.2185, 0.7809]], "relaxed_in": "r²SCAN", "starting_structure": "a measured one from the Crystallography Open Database"}, "ground_state": {"method": "r²SCAN", "program": "dft", "energy_above_hull_meV_per_atom": 0, "magnetic_order": "none"}, "notes_on_the_results": {"notes": ["The conduction band comes within 0.02 eV of its bottom at Γ too.", "Electrons, whose edge lies at the zone-boundary point k = (0, 0, 0.5): 530 mₑ along c, 980 along b and over 33000 normal to the bc plane, with a harmonic mean of 1000. Their band comes within 0.02 eV of that edge at Γ, where the gap counts as direct. Their density-of-states mass, with all bands and valleys, is 65 mₑ. Two bands meet at the edge, to within 5 meV.", "Holes, whose edge lies at Γ: 3.05 mₑ along b, 5.23 along c and 200 normal to the bc plane, with a harmonic mean of 5.72. Their density-of-states mass, with all bands and valleys, is 6.38 mₑ. At the edge's own wavevector, the next band lies 0.08 eV lower. Among the states within 0.1 eV of the edge, that vertical distance falls to zero.", "HSE06 puts the conduction bottom at zone-boundary point k = (0.5, 0, 0), so the electrons' masses may differ from these.", "HSE06 puts the valence top at zone-boundary point k = (0.5, 0, 0), so the holes' masses may differ from these.", "The interpolation failed our checks on a uniform k-mesh of 72 points, so these masses are from one of 192, with any finer points near the band edges."], "on_the_method": {"known_error": "We have no test on bands as narrow as its electrons' and holes', whose masses depend strongly on the functional, and whose real carriers often hop as small polarons."}}, "run_times": {"this_property": ["r²SCAN single point with band energies, 13 runs (48 atoms, 12 k-points): from 10 s (bands at 1 k-point) to 2.2 min (bands at 320 k-points) on 16 vCPUs, summing to 14 min.", "BoltzTraP2, band interpolation and Boltzmann transport, 2 runs (48 atoms, 44 bands): 8 s (158 irreducible k-points) and 62 s (591 irreducible k-points) on 4 vCPUs (AMD EPYC).", "Together these used 3.8 vCPU-hours."]}}